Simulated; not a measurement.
{"formula": "Pd6Cu2Si", "space_group": "P4_2/mnm", "property": "optical response and colour of a metal", "method": {"name": "r²SCAN", "program": "dft", "known_error": "In our tests on 21 metals, its reflectance near 633 nm missed the measured one by 4 percentage points in the median, but by 19 to 28 in copper, TiN and AuAl₂, and in an earlier test by 38 in VN."}, "notes": ["The spectrum is that of independent particles, without local fields or spin–orbit coupling. The free electrons' damping isn't calculated, but taken as 0.1 eV. The transitions between bands are smeared by 0.1 eV, and their lifetimes, which would smooth peaks and dips, are left out.", "A reflectance is a flat surface's at normal incidence, and the colour is that of its mirror reflection in daylight. They and ε are means over polarisations. The film is free-standing and has that mean ε, and the sunlight is AM1.5G. The sphere is far smaller than the wavelength, and a value for a range is a mean over photon energy.", "r²SCAN puts the filled d bands of Cu too high, so any transitions from them begin too low, in a true metal by some tenths of an eV.", "The lowest plasmon is taken as the first energy at which ε₁ rises through zero with an ε₂ under 2, or under 5 if that zero is sharp."], "structure": {"cell": {"a": 7.804, "c": 4.081}, "sites": [["Pd", "4f", 0.3746, 0.3746, 0], ["Pd", "8i", 0.0272, 0.3165, 0], ["Cu", "4g", 0.2992, 0.7008, 0], ["Si", "2a", 0, 0, 0]], "relaxed_in": "r²SCAN", "starting_structure": "a calculated one from the Open Quantum Materials Database"}, "values": {"unscreened_plasma_energy_of_free_electrons_eV": 4.39, "least_unscreened_plasma_energy_over_polarisations_eV": 3.92, "polarisation_of_plasmon_and_onset": "across c", "lowest_plasmon_eV": null, "interband_onset_eV": null, "reflectance_percent": {"450 nm": 55, "550 nm": 61, "633 nm": 63, "650 nm": 63}, "permittivity_at_633_nm": {"ε1": -8.3, "ε2": 18}, "interband_ε2": {"0.5 eV": 105, "0.75 eV": 63, "1 eV": 42, "1.25 eV": 31, "1.5 eV": 24, "2 eV": 18, "3 eV": 10, "5 eV": 5.6}, "plasmonic_quality_−ε1/ε2_at_633_nm": 0.45, "colour_CIELAB": {"L*": 82, "a*": 0, "b*": 5, "C*": 5}, "sunlight_absorbed_by_an_opaque_piece_percent": 34, "daylight_through_a_10_nm_film_percent": 26, "width_of_hyperbolic_range_eV": 0.0, "absorption_of_a_small_sphere_in_water_um2_per_um3": {"400 to 700 nm": 19, "700 to 1350 nm": 4.5}, "mean_interband_ε2_from_800_to_2500_nm": 49}, "ground_state": {"method": "r²SCAN", "program": "dft", "energy_above_hull_meV_per_atom": 0, "magnetic_order": "none"}, "notes_on_the_results": {"notes": ["The free electrons' plasma energy is 4.39 eV (4.6 across c and 3.9 along c). The plasmon is given for light polarised across c, where the crystal conducts best. That polarisation's ε₁ first rises through zero at 5.66 eV, but with an ε₂ of 4.6 that is too damped to count as a plasmon. With such a loss a zero counts only if its width is under a fifth of its energy, and this one's width is more than that energy. That polarisation has no plasmon up to 24 eV.", "For light polarised across c, the ε₂ of the transitions between bands is already over 1 at 0.3 eV, the lowest energy that is looked at, so no onset is given.", "At 633 nm, depending on the polarisation, it reflects 62% across c and 64% along c, a contrast of 3 points by the unrounded values.", "The absorption of a small sphere of it in water has no strong, clear peak between 0.5 and 5 eV, but rises to 74 μm² per μm³ by 5 eV. The sphere's plasmon needs ε₁ near −3.5 and a small ε₂.", "From 5.18 eV to 5.66 eV, ε₁ is negative for one polarisation and positive for another, and that is the widest of several such stretches. But to count as hyperbolic it has to be larger in size than ε₂ in both, and no such range is 0.05 eV wide. Within that stretch it comes nearest at 5.32 eV, where ε is −0.52 + 5.0i across c and 0.15 + 5.5i along c."]}, "run_times": {"this_property": ["r²SCAN single point with independent-particle optics (18 atoms, 224 k-points, 112-point k-mesh for the optics, 290 bands, k·p interpolation between the k-points): 10 min on 4 vCPUs (Intel Xeon)."]}}